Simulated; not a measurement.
{"formula": "Mg5MnSb4", "space_group": "P3m1", "property": "band gap and magnetic moments under pressure", "method": {"name": "r²SCAN+rVV10, from cells of slightly less and more volume with the shape and atoms relaxed, at 0 K", "program": "dft", "known_error": "In our tests of r²SCAN on nine mostly stiff crystals without moments, the gap's dE/d ln V was on average 1.0 eV from the measured one and its dE/dP 7 meV per GPa, though a soft crystal's error per GPa can be many times that, and those tests say nothing of a magnet's slopes."}, "notes": ["The slopes leave out spin–orbit coupling, which can change them.", "The remaining notes are on the crystal's structure and ground state.", "A non-collinear magnetic order, of which none was calculated, may be lower.", "Without a U, the gap in r²SCAN+rVV10 of a compound with moments on an open d shell can be several times too narrow.", "With spin–orbit coupling a gap in r²SCAN+rVV10 is usually too narrow, so it needn't be nearer the real one than the gap without.", "r²SCAN+rVV10 can choose the wrong magnetic order, or give one to a crystal that really has none."], "caution": "The crystal's structure or ground state is in some doubt; see the notes after the results.", "structure": {"cell": {"a": 4.518, "c": 14.376}, "sites": [["Mg", "1a", 0, 0, 0], ["Mg", "1a", 0, 0, 0.4973], ["Mg", "1b", "1/3", "2/3", 0.1856], ["Mg", "1b", "1/3", "2/3", 0.6814], ["Mg", "1c", "2/3", "1/3", 0.8667], ["Mn", "1c", "2/3", "1/3", 0.3681], ["Sb", "1a", 0, 0, 0.2998], ["Sb", "1a", 0, 0, 0.796], ["Sb", "1c", "2/3", "1/3", 0.0708], ["Sb", "1c", "2/3", "1/3", 0.5664]], "relaxed_in": "r²SCAN+rVV10", "starting_structure": "a calculated one from the Alexandria database"}, "values": {"gap_slope_with_pressure_meV_per_GPa": -23.1, "gap_slope_with_log_volume_eV": 1.12, "least_direct_gap_slope_with_log_volume_eV": -1.0, "log_moment_slope_with_log_volume": 0.16, "hydrostatic_bulk_modulus_GPa": 48.3}, "ground_state": {"method": "r²SCAN+rVV10", "program": "dft", "energy_above_hull_meV_per_atom": 27, "band_gap_eV": 0.66, "band_gap_with_spin_orbit_eV": 0.55, "magnetic_order": "antiferromagnetic"}, "notes_on_the_results": {"notes": ["With 2% less and more volume (steps of 0.02 in ln V), and the shape and atoms relaxed, in the same magnetic order, the pressure changes by +1.01 and −0.93 GPa, which is a bulk modulus of 48.3 GPa. Each 1% of volume changes a by 0.32% and c by 0.36%.", "The r²SCAN+rVV10 gap changes by −23 meV when squeezed and by +21 meV when stretched, so dE/d ln V is 1.12 eV and dE/dP is −23.1 meV per GPa.", "The least direct gap changes by +19 meV when squeezed and by −21 meV when stretched, so its dE/d ln V is −1.00 eV and its dE/dP is 20.7 meV per GPa.", "The integral of the spin density's size, which is 0.49 μB per atom, changes by −0.32% when squeezed and by +0.31% when stretched, so d ln m/d ln V is 0.16.", "The remaining notes are on the crystal's structure and ground state.", "In its magnetic order, a distortion shifts atoms by up to 0.02 Å, which is averaged out in the structure that is given."]}, "run_times": {"this_property": ["r²SCAN+rVV10 relaxation in a fixed cell, 7 runs (20 atoms, 80 k-points, spin-polarised): from 24 s (1 step) to 68 s (4 steps) on 16 vCPUs, summing to 5.3 min.", "r²SCAN+rVV10 single point with band energies, 3 runs (20 atoms, 80 k-points, bands at 46 k-points, spin-polarised): 29 to 39 s each on 16 vCPUs, summing to 1.7 min.", "Together these used 1.9 vCPU-hours."]}}